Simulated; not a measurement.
{"formula": "Ag2GaAlS4", "space_group": "I-4", "property": "piezoelectric response", "method": {"name": "r²SCAN, from the Berry phases and stresses of strained cells, the Born charges and the vibrations at Γ, at 0 K", "program": "dft", "known_error": "In our tests of r²SCAN on three crystals like wurtzite, d₃₃ was 2 to 20% from the measured one, and a soft crystal's coefficients, or those whose electrons' and atoms' parts largely cancel, can be much further off."}, "notes": ["The coefficients are the independent ones of one domain, in Voigt's notation, with x along a and y in the plane of a and b. e is for a held strain, and d for a free crystal.", "The remaining notes are on the crystal's structure and ground state.", "r²SCAN puts Cu's and Ag's filled d levels too high, so such a compound's gap is typically 0.6 to 1.1 eV too narrow, and can close."], "values": {"largest_longitudinal_e_C_per_m2": 0.31, "largest_longitudinal_d_pC_per_N": 6.1, "largest_shear_d_pC_per_N": 13.7, "size_of_hydrostatic_d_pC_per_N": 0.0, "largest_longitudinal_g_mV_m_per_N": 80.1, "largest_thickness_coupling_k2_percent": 1.2, "largest_shear_thickness_coupling_k2_percent": 5.7, "largest_clamped_film_e31f_C_per_m2": 0.36, "largest_harvesting_figure_GPa": 1.8, "e_C_per_m2": {"e14": 0.32, "e15": 0.01, "e31": 0.01, "e36": 0.15}, "d_pC_per_N": {"d14": 13.7, "d15": 0.5, "d31": 0.1, "d36": 4.5}, "elastic_constants_GPa": {"C11": 91.2, "C12": 60.8, "C13": 60.7, "C33": 81.0, "C44": 23.7, "C66": 32.4, "C16": 0.4}}, "structure": {"cell": {"a": 5.746, "c": 10.355}, "sites": [["Ag", "2a", 0, 0, 0], ["Ag", "2c", 0, 0.5, 0.25], ["Ga", "2b", 0, 0, 0.5], ["Al", "2d", 0, 0.5, 0.75], ["S", "8g", 0.2077, 0.2514, 0.6262]], "relaxed_in": "r²SCAN", "starting_structure": "a calculated one from the Open Quantum Materials Database"}, "ground_state": {"method": "r²SCAN", "program": "dft", "energy_above_hull_meV_per_atom": 1, "magnetic_order": "none"}, "notes_on_the_results": {"notes": ["The longitudinal e is largest in size along (x, y, z) = (0.58, 0.58, 0.58), at +0.31 C/m². Of that, −0.65 comes from the electrons with the atoms held, and +0.96 from the atoms' shifts.", "A plate's most nearly longitudinal thickness vibration has a coupling k² of up to 1.2%, with the plate's normal along (x, y, z) = (0.57, 0.57, 0.60). Along it, the static permittivity with the cell held is 8.3, and the stiffness against stretching is 105 GPa. A shear thickness vibration's k² is up to 5.7%, with the normal along (x, y, z) = (0.71, 0.71, 0.00).", "In a film that its substrate holds in the plane, the transverse coefficient e₃₁,f, which is the charge on its faces for a stretch in the plane, is up to 0.36 C/m² in size, with the film's normal along (x, y, z) = (0.56, 0.56, 0.61). The harvesting figure e₃₁,f²/ε is up to 1.8 GPa, with the normal along (x, y, z) = (0.56, 0.56, 0.61), where the film's relative permittivity is 8.4.", "In size, the largest longitudinal d is 6.1 pC/N, along (x, y, z) = (0.58, 0.58, 0.58). The largest voltage coefficient g of a plate with electrodes on its faces, which is d over the free crystal's permittivity, both along its normal, is 80.1 mV m/N, along (x, y, z) = (0.57, 0.57, 0.58). The largest shear coefficient of any cut is 13.7 pC/N in size, with the field along a, and the shear in the plane normal to the field. The crystal isn't polar, so an equal pressure on all sides gives no polarisation."]}, "run_times": {"this_property": ["r²SCAN DFPT Γ-point phonons, permittivity and Born charges with their ground state (8 atoms, 5×5×5 k-mesh, 6×6×6 k-mesh for the field's response in a reduced basis): 1.8 min on 16 vCPUs (AMD EPYC).", "r²SCAN single point with Berry-phase polarisation, 5 runs (8 atoms, 5×5×5 k-mesh): 12 to 45 s each on 4 vCPUs, summing to 2.6 min.", "Together these used 39 vCPU-minutes."]}}